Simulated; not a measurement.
{"formula": "BaTe4O9", "space_group": "C2/c", "property": "point defect", "of": {"defect": "Ba vacancy"}, "method": {"name": "r²SCAN supercell at one k-point, searched from several starting structures in PBEsol, corrected for its size, and set against HSE06's band edges", "program": "VASP 6.6.1, with our DFT code for the band edges and the permittivity, and pydefect 0.10.1 for the correction"}, "notes": ["Charges from +2 to −2 were calculated, in a supercell of 112 atoms whose images lie 9.1 Å apart. There, at one mean-value k-point, away from Γ, VASP relaxed 48 defect structures with PBEsol, and then, with r²SCAN, the best at each charge that the defect held. A relaxation stops, often at its first step in the second functional, once it is predicted to gain under 4 meV more in the first or 8 meV in the second, and that gain is counted. One that runs out of steps may have up to 50 meV left. The size correction (after Kumagai and Oba) uses a static permittivity of 10 to 32 by axis.", "The remaining notes are on the crystal's structure and ground state.", "The gap in r²SCAN is typically 20 to 30% too narrow, by our tests."], "caution": "Some of these results are doubtful; see the notes after them.", "values": {"host_band_gap_eV": 4.3, "stable_charges": [0, -2], "further_charges_may_be_stable": true, "transition_levels": [{"charges": "0/-2", "above_valence_band_eV": 1.1, "below_conduction_band_eV": 3.2}], "formation_energy_with_fermi_level_at_valence_band_top_eV": {"0": 3.14, "-2": 5.34}, "formation_energy_with_fermi_level_in_mid_gap_eV": 1.04, "growth_for_these_energies": {"favours_the_defect": "most", "chemical_potentials_from_elements_at_0_K_eV": {"Ba": -6.58}, "in_equilibrium_with": ["O₂ gas at 1000 K and 1 bar", "solid TeO₂ from the Materials Project"]}, "opposite_growth": {"chemical_potentials_from_elements_at_0_K_eV": {"Ba": -6.05}, "in_equilibrium_with": ["elemental Te", "solid BaTe₃O₇ from the Materials Project"], "adds_to_formation_energy_eV": 0.52}}, "structure": {"cell": {"a": 19.693, "b": 4.55, "c": 23.294, "beta": 113.13}, "sites": [["Ba", "8f", 0.2089, 0.2174, 0.1596], ["Te", "8f", 0.0398, 0.323, 0.6528], ["Te", "8f", 0.0831, 0.348, 0.5086], ["Te", "8f", 0.1129, 0.1727, 0.2813], ["Te", "8f", 0.197, 0.0159, 0.4498], ["O", "8f", 0.0064, 0.4975, 0.0566], ["O", "8f", 0.0602, 0.2833, 0.1822], ["O", "8f", 0.0906, 0.2145, 0.746], ["O", "8f", 0.1128, 0.2611, 0.4349], ["O", "8f", 0.1261, 0.2633, 0.6412], ["O", "8f", 0.1361, 0.311, 0.0321], ["O", "8f", 0.1672, 0.0651, 0.8607], ["O", "8f", 0.203, 0.2355, 0.2763], ["O", "8f", 0.2383, 0.1782, 0.551]], "relaxed_in": "r²SCAN", "starting_structure": "a measured one from the Crystallography Open Database"}, "ground_state": {"method": "r²SCAN", "program": "our DFT code", "energy_above_hull_meV_per_atom": 0, "magnetic_order": "none"}, "notes_on_the_results": {"notes": ["Aligned by the mean electrostatic potential, HSE06's valence-band top lies 0.51 eV below r²SCAN's, and its conduction-band bottom 0.27 eV above r²SCAN's, whose gap is 3.52 eV with the supercell's settings. These values leave out spin–orbit coupling, which narrows the ground state's gap by 0.07 eV. Unless it is said below, a deep level stays put while those edges move, so its depth changes by that edge's shift.", "The level (0/−2) takes more than one electron at once, but there the charge −1 lies 0.09 eV higher with its hole self-trapped (and its self-interaction taken out), so near that a negative U isn't shown.", "At a charge of −2, its 8 nearest O (at first 2.66 to 3.19 Å away) move by up to 0.4 Å outwards. At a charge of 0, one O atom nearby moves 1.3 Å away from the site, and then has 2 Te at 1.96 to 1.98 Å. At a charge of +2, one O atom nearby moves 1.2 Å away from the site, and then has 2 Te at 1.96 Å, while 2 other O atoms move 0.7 to 0.9 Å.", "The following capture's numbers are only for information, and aren't settled, since one of its two states is never stable. At a charge of −1 the defect can capture an electron from the conduction-band bottom, which frees 3.29 eV. The atoms then move, by 5.4 amu^½ Å in mass-weighted distance, and give 1.02 eV to phonons, so the emission peaks at 2.27 eV. Of that relaxation, 0.14 eV is the correction for the cell's size, mostly for the ions' polarisation beyond it. The motion and its forces are only those within the cell. By the forces that set off that motion, the phonons' mean energy is 62 meV, and so the Huang–Rhys factor is 16. That makes the band 0.59 eV wide at half its height in the cold, and 0.65 eV at 300 K. The two states' parabolas cross 1.3 eV up, which is the classical barrier to capture without light. Any error in HSE06's gap passes into these energies. This capture is at the level (−1/−2), 1.01 eV above the valence-band top and 3.29 eV below the conduction-band bottom. That isn't among the levels above, since the state at a charge of −1 misses being stable by 0.09 eV where it comes nearest. In that state the hole traps itself. 28% of its orbital is on one Te, with 47% in all on four O nearby. The Te's 4 bonds to O, of 1.91 to 2.20 Å, shorten by between 0.01 and 0.08 Å. Another bond of 2.28 Å, between one O and one Te, shortens by 0.16 Å.", "At a charge of +2 at least one starting structure didn't settle, or rearranged the whole cell, and is left out. At a charge of 0 or above, the vacancy's holes can bond the anions around it in many ways. So further starting structures brought those anions together, or moved one towards the empty site. The most promising new structures, if any, were also relaxed in r²SCAN, and count where it finds them clearly lower. A still lower one isn't ruled out.", "These further numbers aren't settled. A state at a charge of +1 isn't counted, since this method can't put a further, loosely held hole on the same footing as the trapped first one. If it is counted, then by r²SCAN's own states, at +2, +1, 0, −1 and −2, without the trapped one, the metastable (+2/+1) lies 1.29 eV above the valence-band top.", "At a charge of +2, but for the move of the valence-band top to HSE06's, holes are bound hardly more deeply than in the perfect crystal, if at all, and may lie on the host. So that charge isn't counted. Whether a charge more positive than 0 is stable isn't known, since that turns on an energy that this method can't give.", "These numbers aren't settled, and are only for information. With the Fermi level at the valence-band top, the formation energy came out at 1.31 eV at a charge of +2. Counted from the valence-band top, the runs put the level (+2/0) at 0.92 eV.", "With the Fermi level at the valence-band top, the formation energy is 4.33 eV at a charge of −1. By these runs that charge is never stable.", "O₂ is taken as no richer than at 1000 K and 1 bar, and all else is at 0 K. With the Fermi level less than 1.63 eV below the conduction-band bottom its energy is below zero, so it would form until it had pushed the Fermi level back.", "Only the nearest neighbours are listed, so longer bonds may be left out. HSE06 often makes so wide a gap too narrow, by a few tenths of an eV or, in the widest, by over 2 eV, so levels may lie further from one edge or both than is given, and one just inside the true gap may be missed. The edges' error also passes into the formation energies of charged states, and of those with a shallow or localised carrier."], "on_the_method": {"known_error": "This sort of defect wasn't checked systematically, but donors' levels deeper than 0.1 eV were 0.4 eV from measured ones on average, and anion vacancies' 0.6 eV; formation energies were 0.5 eV off for Schottky and Frenkel pairs, nearly all in halides, and a like calculation of neutral oxygen vacancies was 0.8 eV off."}}, "run_times": {"this_property": ["Our DFT code, HSE06 single point with band energies (56 atoms, 12 k-points, bands at 3 k-points): 13 min on 32 vCPUs (AMD EPYC).", "Our DFT code, r²SCAN single point with band energies (56 atoms, 40 k-points, bands at 4 k-points): 27 s on 16 vCPUs (AMD EPYC).", "Our DFT code, r²SCAN DFPT Γ-point phonons, permittivity and Born charges with their ground state (56 atoms, 12 k-points, further k-points of its own for the field's response): 5.2 min on 16 vCPUs (AMD EPYC).", "pydefect, finite-size charge corrections, 44 runs: 2 to 15 s each on 4 vCPUs (Intel Xeon), summing to 2.3 min.", "Its runs, timed or not, include those on the perfect crystal, and any on an element, but not those behind its hull of competing phases."]}}